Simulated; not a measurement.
{"formula": "Li6Eu5Sn9", "space_group": "Cmcm", "property": "magnetic ground state among collinear orders", "method": {"name": "r²SCAN", "program": "dft", "known_error": "On compounds whose moments are Eu's in our tests, it told rightly whether a magnet has a net moment or is an antiferromagnet in 40 of 65, gave a net moment to 25 of the 51 antiferromagnets, and gave moments to all 6 that have no magnetic order. Its competing phases and elements may have used any of our builds. Put on one zero, their energies agreed within 0.13 meV per atom in nine of ten, but about one magnetic run in fifty ended in another state."}, "notes": ["The moments are spins alone, and a site's is that within a sphere whose radius is about 0.4 of its atom's shortest bond.", "A label such as Eu1 counts that element's sites, in the structure's order.", "The values with spin–orbit coupling rest on a further run, with no atom moved and the spins started along c. All the others leave it out.", "r²SCAN puts Eu's filled 4f levels too high, which narrows the gap of a compound of divalent Eu or closes it, and its volume can be 5% too small.", "r²SCAN can choose the wrong magnetic order in a metal."], "caution": "Some of these results are doubtful; see the notes after them.", "structure": {"cell": {"a": 4.796, "b": 28.866, "c": 15.04}, "sites": [["Li", "8f", 0, 0.099, 0.153], ["Li", "8f", 0, 0.1615, 0.5246], ["Li", "8f", 0, 0.2645, 0.0541], ["Eu", "4c", 0, 0.2006, 0.25], ["Eu", "4c", 0, 0.3422, 0.25], ["Eu", "4c", 0, 0.4914, 0.25], ["Eu", "8f", 0, 0.4326, 0.0062], ["Sn", "4c", 0, 0.6108, 0.25], ["Sn", "8f", 0, 0.0077, 0.0948], ["Sn", "8f", 0, 0.0886, 0.6538], ["Sn", "8f", 0, 0.2329, 0.6524], ["Sn", "8f", 0, 0.3296, 0.593]], "relaxed_in": "r²SCAN", "starting_structure": "a measured one from the Crystallography Open Database"}, "values": {"magnetic_order": "ferrimagnetic", "kind_of_order_is_decided_in_this_method": false, "net_moment_μB_per_formula_unit": 7.35, "magnetisation_T": 0.16, "site_moments_μB": {"Eu1": -6.85, "Eu2": 6.92, "Eu3": -6.88, "Eu4": 6.88}, "spin_polarisation_at_fermi_level_percent": -2, "with_spin_orbit": {"sizes_of_spin_moments_μB": {"Eu": 6.84}, "net_spin_moment_μB_per_formula_unit": 7.22}, "without_it_on_the_same_k_points": {"sizes_of_spin_moments_μB": {"Eu": 6.88}, "net_spin_moment_μB_per_formula_unit": 7.33}, "list_of_orders": [{"order": "spins opposed in none of the Eu4–Eu4 pairs at 3.90 Å, all of the Eu3–Eu4 pairs at 4.04 Å, none of the Eu1–Eu2 pairs at 4.09 Å and all of the Eu1–Eu4 pairs at 5.95 Å", "energy_meV_per_magnetic_atom": -4.2}, {"order": "the ground state's order (spins opposed in none of the Eu4–Eu4 pairs at 3.90 Å, all of the Eu3–Eu4 pairs at 4.04 Å, all of the Eu1–Eu2 pairs at 4.09 Å and all of the Eu1–Eu4 pairs at 5.95 Å)", "energy_meV_per_magnetic_atom": -4.1}, {"order": "spins opposed in none of the Eu4–Eu4 pairs at 3.90 Å, all of the Eu3–Eu4 pairs at 4.04 Å, all of the Eu1–Eu2 pairs at 4.09 Å and none of the Eu1–Eu4 pairs at 5.95 Å", "energy_meV_per_magnetic_atom": -3.9}, {"order": "spins opposed in all of the Eu4–Eu4 pairs at 3.90 Å, all of the Eu3–Eu4 pairs at 4.04 Å, all of the Eu1–Eu2 pairs at 4.09 Å and half of the Eu1–Eu4 pairs at 5.95 Å", "energy_meV_per_magnetic_atom": -2.9}, {"order": "parallel spins", "energy_meV_per_magnetic_atom": 0}]}, "ground_state": {"method": "r²SCAN", "program": "dft", "energy_above_hull_meV_per_atom": 0}, "notes_on_the_results": {"notes": ["By their coarse meshes of k-points, the list's energies can be several meV off.", "The polarisation is averaged over about 0.1 eV, and is negative since it favours the minority spin.", "The magnetic order is undecided, since the lowest states are too close to rank with confidence. One of them has opposed spins and no net moment, and the values are for another. Spins are parallel out to 3.90 Å, and opposed in all of the Eu3–Eu4 pairs at 4.04 Å and in all of the Eu1–Eu2 pairs at 4.09 Å.", "No state is clearly lower than this one, of those found from 72 collinear starts. The list's distances and energies, per Eu, are from rougher runs with fewer k-points, on the structure relaxed from parallel spins. With the full k-points, and relaxed only where that promised a gain, this state lies 3.6 meV per Eu below parallel spins. Relaxing this order promised next to no gain, so its structure is the one to which the parallel start relaxed. The list leaves out further states, from −3.6 up.", "Spin–orbit coupling takes the ground state's density of states at the Fermi level from 0.34 to 0.83 per eV per atom. So large a change may come from a sharp peak, and is then unreliable."]}}